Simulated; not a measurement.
{"formula": "ZnCr2S4", "space_group": "Fd-3m", "property": "relaxed structure and ground state", "method": {"name": "r²SCAN+D3", "program": "dft", "in_general": "The crystal is relaxed with density functional theory in a plane-wave PAW code, using r²SCAN+D3, with spin. That is r²SCAN, a meta-GGA functional, with the D3(BJ) correction for dispersion forces. DFT starts from a learned potential's guess (PET-MAD or PET-OMat) where that lies near the starting structure, and from the starting structure too where the guess goes far. A few collinear magnetic orders are tried wherever a moment survives, and the relaxation keeps the starting symmetry unless such an order lowers it. All this is at 0 K, for perfectly ordered crystals, without zero-point energy, spin–orbit coupling or a Hubbard U. D3 adds an attraction between pairs of atoms, whose strength goes by their elements and their numbers of neighbours. It is used with Becke–Johnson damping and without its three-body term. D4 has one, but its pair terms differ too, since they depend on charges and have other fitted numbers. In the binding between layers, chains or molecules, that difference outweighed the triples in about half of 38 crystals that we compared. For some elements the pairs' strength can change abruptly with the number of neighbours, which put steps of up to 75 meV per atom in the energies of their measured crystals as we scaled the cells. Such steps turned up with Cr, Mn, Fe, Co, Ni, Ge, Mo, Tc, Ru, Pd, In, Sn, W, Re, Tl and Pb, though seldom with some of them."}, "notes": ["The dispersion term of r²SCAN+D3 can change abruptly with an atom's number of neighbours. As we scaled measured crystals' cells, this put steps of up to 53 meV per atom in the energies of some with Cr. We didn't check this crystal or its elements' references for such a step. One could make its cell and energy wrong."], "caution": "Some of these results are doubtful; see the notes after them.", "values": {"volume_Å3_per_atom": 17.68, "density_g_per_cm3": 3.99, "formation_energy_eV_per_atom": -1.111, "band_gap_eV": 0.9, "least_direct_gap_eV": 1.04, "magnetic_order": "ferromagnetic", "net_spin_moment_μB_per_formula_unit": 6.0, "largest_atomic_spin_moment_μB": 2.76}, "structure": {"origin_choice": 2, "cell": {"a": 9.967}, "sites": [["Zn", "8a", 0.125, 0.125, 0.125], ["Cr", "16d", 0.5, 0.5, 0.5], ["S", "32e", 0.2592, 0.2592, 0.2592]], "relaxed_in": "r²SCAN+D3", "starting_structure": "a measured one from the Crystallography Open Database", "before_relaxation": {"space_group": "Fd-3m", "origin_choice": 2, "cell": {"a": 9.974}, "sites": [["Zn", "8a", 0.125, 0.125, 0.125], ["Cr", "16d", 0.5, 0.5, 0.5], ["S", "32e", 0.2596, 0.2596, 0.2596]]}}, "measured": ["Measured at an unlisted temperature: a = 9.974 Å (Wittlinger et al., Physics and Chemistry of Minerals, 1997; COD 9006521). The relaxed volume is 0.2% smaller. In the measured cell, the relaxed fractional coordinates put every atom within 0.01 Å of its measured place."], "notes_on_the_results": {"notes": ["Relaxed ZnCr₂S₄: space group Fd-3m, 14 atoms in the primitive cell, 17.68 Å³ per atom, 3.99 g/cm³", "Neighbours: Zn has 4 S at 2.32 Å [ZnS₄ tetrahedron]. Cr has 6 S at 2.40 Å [CrS₆ octahedron, angles 86 to 94°]. S has 1 Zn at 2.32 Å and 3 Cr at 2.40 Å. The shortest Cr–Cr distance is 3.52 Å.", "Formation energy: −1.111 eV per atom, from hcp Zn (space group P6_3/mmc), antiferromagnetic bcc Cr (space group Im-3m) and orthorhombic S₈ (space group Fddd).", "D3's coefficients for Cr aren't steady in this crystal. As its lengths go from 85% to 102%, their change moves D3's energy by 55 meV per atom, by the program s-dftd3. In our tests of HSE06+D3, crystals in which it moved by over 8 meV per atom typically came out 2% larger in volume than in r²SCAN+rVV10, and others 3% smaller. So this cell and its energy may be false.", "Magnetism: undecided, since the lowest states are too close to rank with confidence. One has opposed spins and no net moment, and the results here are for another, which is ferromagnetic, with a net moment of 6.00 μB per formula unit (μ₀M = 0.565 T). The moments within atomic spheres, whose radii are about 0.4 of each atom's shortest bond and so grow with it, are Cr 2.76, S −0.05 μB.", "No state is clearly lower than this one, of those found from six collinear starts. On the structure relaxed from parallel spins, rougher runs with fewer k-points give the states these energies in meV per Cr, by the share of Cr–Cr pairs that are opposed: parallel, 0; 1/3 at 3.52 Å and 2/3 at 6.10 Å, +2.0; 2/3 at 3.52 Å and 1/3 at 6.10 Å, +14.9; half at 3.52 Å and half at 6.10 Å, +17.6. With each relaxed and with the full k-points, the best other state lies 0.1 meV per Cr lower. That is within these runs' error, and here parallel spins are shown. The gap depends on the order: in r²SCAN+D3 and on the same k-points, the other state, with opposed spins and no net moment, has a gap that is 0.68 eV wider. The list leaves out further states, from +23 up.", "Band gap (r²SCAN+D3): 0.90 eV, from the top of the valence bands at a point near k = (0.43, 0.43, 0) in the majority spin to the bottom of the conduction bands at Γ in the other. The least direct gap within one spin is 1.04 eV, at Γ. Here k is in the reciprocal axes of the conventional cell."], "on_the_method": {"caveats": ["D3's coefficients for Cr aren't steady in this crystal. As its lengths go from 85% to 102%, their change moves D3's energy by 55 meV per atom, by the program s-dftd3. In our tests of HSE06+D3, crystals in which it moved by over 8 meV per atom typically came out 2% larger in volume than in r²SCAN+rVV10, and others 3% smaller. So this cell and its energy may be false.", "D3's coefficients change steeply with this crystal's size, which may have given it a false cell, energy, modulus or magnetic order."]}}, "run_times": {"this_calculation": ["r²SCAN+D3 single point, 8 runs: from 4 s (14 atoms, 4×4×4 k-mesh, light settings) to 16 s (28 atoms, 32 k-points, spin-polarised, light settings) on 4 vCPUs (AMD EPYC), summing to 76 s.", "r²SCAN+D3 single point (28 atoms, 108 k-points, spin-polarised): 19 s on 16 vCPUs (Intel Xeon).", "r²SCAN+D3 relaxation (14 atoms, 4×4×4 k-mesh, spin-polarised, 5 steps): 13 s on 4 vCPUs (AMD EPYC).", "r²SCAN+D3 relaxation (28 atoms, 36 k-points, spin-polarised, 5 steps): 11 s on 16 vCPUs (AMD EPYC).", "r²SCAN+D3 single point with band energies (14 atoms, 6×6×6 k-mesh, bands at 30 k-points, spin-polarised): 23 s on 16 vCPUs (Intel Xeon).", "r²SCAN+D3 single point with band energies (14 atoms, 6×6×6 k-mesh, bands at 9 k-points, spin-polarised): 12 s on 4 vCPUs (AMD EPYC).", "s-dftd3, D3 dispersion energies at several volumes (14 atoms): 1 s on 4 vCPUs (AMD EPYC).", "Together these used 21 vCPU-minutes."]}}